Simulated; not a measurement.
{"formula": "Tl4Cu3F10", "space_group": "I4/mmm", "property": "magnetic ground state among collinear orders", "method": {"name": "r²SCAN+U (U = 3 eV on Cu)", "program": "dft", "known_error": "It can choose the wrong order, or give one to a crystal that really has none, and on three antiferromagnets of divalent Cu in our tests, r²SCAN with a U made the strongest coupling 1.3 to 1.9 times the measured one. Its competing phases and elements may have used any of our builds. Put on one zero, their energies agreed within 0.13 meV per atom in nine of ten, but about one magnetic run in fifty ended in another state."}, "notes": ["The moments are spins alone, and a site's is that within a sphere whose radius is about 0.4 of its atom's shortest bond.", "A label such as Cu1 counts that element's sites, in the structure's order.", "The values with spin–orbit coupling rest on a further run, with no atom moved and the spins started along c. All the others leave it out.", "In our tests on five chlorides and bromides, the gap in r²SCAN with a U was up to 1.5 eV too narrow. We have tested no fluoride, whose gap may be several eV too narrow.", "Where Cu is beyond divalent, the gap and the moments can be false: r²SCAN with a U gave both to LaCuO₃, whose films are paramagnetic metals (Wang et al., arXiv:2504.07369, 2025)."], "caution": "Some of these results are doubtful; see the notes after them.", "values": {"magnetic_order": "antiferromagnetic", "kind_of_order_is_decided_in_this_method": false, "net_moment_μB_per_formula_unit": 0.0, "site_moments_μB": {"Cu1": [0.82, -0.82], "Cu2": [0.8, -0.8], "F2": [0.03, -0.03], "F3": [0.06, -0.06]}, "with_spin_orbit": {"sizes_of_spin_moments_μB": {"Cu": 0.8}}, "without_it_on_the_same_k_points": {"sizes_of_spin_moments_μB": {"Cu": 0.8}}, "list_of_orders": [{"order": "the ground state's order (spins opposed in all of the Cu1–Cu1 pairs at 4.11 Å, all of the Cu2–Cu2 pairs at 4.11 Å, none of the Cu1–Cu2 pairs at 4.13 Å and half of the Cu2–Cu2 pairs at 7.50 Å)", "energy_meV_per_magnetic_atom": -5.0}, {"order": "spins opposed in all of the Cu1–Cu1 pairs at 4.11 Å, all of the Cu2–Cu2 pairs at 4.11 Å, all of the Cu1–Cu2 pairs at 4.13 Å and half of the Cu2–Cu2 pairs at 7.50 Å", "energy_meV_per_magnetic_atom": -1.7}, {"order": "parallel spins", "energy_meV_per_magnetic_atom": 0}]}, "structure": {"cell": {"a": 4.122, "c": 30.231}, "sites": [["Tl", "4e", 0, 0, 0.2982], ["Tl", "4e", 0, 0, 0.4285], ["Cu", "2a", 0, 0, 0], ["Cu", "4e", 0, 0, 0.136], ["F", "4c", 0, 0.5, 0], ["F", "4e", 0, 0, 0.0718], ["F", "4e", 0, 0, 0.1985], ["F", "8g", 0, 0.5, 0.137]], "relaxed_in": "r²SCAN+U (U = 3 eV on Cu)", "starting_structure": "a calculated one from the Alexandria database"}, "ground_state": {"method": "r²SCAN+U", "program": "dft", "energy_above_hull_meV_per_atom": 31}, "notes_on_the_results": {"notes": ["By their coarse meshes of k-points, the list's energies can be several meV off.", "Another structure of this formula, one from Alexandria in space group I4/mmm too, with much the same sites, lies 7 meV per atom below the crystal.", "The magnetic order is undecided, since a last start reached a state below the one that is given, and no other orders were tried there. Spins are opposed in all of the Cu1–Cu1 pairs at 4.12 Å and in all of the Cu2–Cu2 pairs at 4.12 Å. The spins form alternating (110) layers, 2.9 Å apart. The pairs that F bridges at over 140° are Cu–F–Cu at 4.12 Å (178 to 180°), 3/4 opposed.", "This is the lowest state, but for one that is told of below, found from 12 collinear starts. The list's distances and energies, per Cu, are from rougher runs with fewer k-points, on the structure relaxed from parallel spins. With the two compared states relaxed and with the full k-points, this state lies 9.3 meV per Cu below parallel spins. The list leaves out further states, from 0.0 up.", "Relaxed from bonds that are long and short in turn from ion to ion, which the starting structure's symmetry forbids, the crystal reaches a state with parallel spins that lies 155 meV per Cu below the state that is given, with a gap of about 2.0 eV. That shifts atoms by up to 0.22 Å, and the gain includes any tilts or other moves that come with it. So it would distort, and the values are the undistorted crystal's.", "The electrons with a U may settle in several states, and this is the lowest that a search found in this cell."]}}